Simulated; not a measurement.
{"formula": "La4As2O3S6", "space_group": "Iba2", "property": "effective masses", "method": {"name": "r²SCAN without spin–orbit coupling or phonons, as the bare bands' conductivity masses, averaged over each edge's carriers at 300 K", "program": "The DFT code and BoltzTraP2 26.3.1", "known_error": "In our tests against HSE06 with spin–orbit coupling, r²SCAN's mean masses were 8% off for the electrons of 12 semiconductors and 13% off for the holes of nine, which were mostly too light."}, "notes": ["A carrier's mass is the harmonic mean over directions.", "The distance to the next band is the least at one k-point, among the states within 0.1 eV of the edge.", "A density-of-states mass gives the effective density of states at 300 K, and can lie under the conductivity mass where a band isn't parabolic.", "Coordinates of k are in the reciprocal axes of the conventional cell.", "The remaining notes are on the crystal's structure and ground state.", "The gap in r²SCAN is typically 20 to 30% too narrow, by our tests."], "structure": {"cell": {"a": 12.142, "b": 19.193, "c": 5.887}, "sites": [["La", "8c", 0.101, 0.0745, 0.0004], ["La", "8c", 0.1082, 0.2212, 0.5], ["As", "8c", 0.1259, 0.3939, 0.1117], ["O", "4a", 0, 0, 0.2569], ["O", "8c", 0.0004, 0.1559, 0.7553], ["S", "8c", 0.1325, 0.2784, 0.0021], ["S", "8c", 0.1605, 0.3757, 0.48], ["S", "8c", 0.202, 0.0758, 0.4996]], "relaxed_in": "r²SCAN", "starting_structure": "a calculated one from the Materials Project"}, "values": {"electron_mass_mₑ": 0.97, "electron_masses_by_direction_mₑ": {"along a": 0.72, "along c": 0.79, "along b": 2.3}, "electron_density_of_states_mass_mₑ": 1.0, "effective_density_of_conduction_states_at_300_K_per_cm3": 2.6e+19, "conduction_bottom_at": "zone-boundary point k = (0, 1, 0)", "distance_to_the_next_conduction_band_eV": 0.39, "hole_mass_mₑ": 2.2, "hole_masses_by_direction_mₑ": {"along c": 1.5, "along a": 2.1, "along b": 3.9}, "hole_density_of_states_mass_mₑ": 1.9, "effective_density_of_valence_states_at_300_K_per_cm3": 6.4e+19, "valence_top_at": "Γ", "distance_to_the_next_valence_band_eV": 0.04}, "ground_state": {"method": "r²SCAN", "program": "dft", "energy_above_hull_meV_per_atom": 0, "magnetic_order": "none"}, "run_times": {"this_property": ["r²SCAN single point with band energies, 5 runs (30 atoms, 16 k-points): from 32 s (bands at 25 k-points) to 3.2 min (bands at 320 k-points) on 16 vCPUs (AMD EPYC), summing to 10 min.", "BoltzTraP2, band interpolation and Boltzmann transport (30 atoms, 6 bands, 261 irreducible k-points): 3 s on 4 vCPUs (Intel Xeon).", "Together these used 2.8 vCPU-hours."]}}